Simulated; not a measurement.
{"formula": "Bi2O3", "space_group": "P31c", "property": "effective masses", "method": {"name": "r²SCAN without spin–orbit coupling or phonons, as the bare bands' conductivity masses, averaged over each edge's carriers at 300 K", "program": "The DFT code and BoltzTraP2 26.3.1", "known_error": "In our tests against HSE06 with spin–orbit coupling, r²SCAN's mean masses were 8% off for the electrons of 12 semiconductors and 13% off for the holes of nine, which were mostly too light."}, "notes": ["A carrier's mass is the harmonic mean over directions.", "The distance to the next band is the least at one k-point, among the states within 0.1 eV of the edge.", "Spin–orbit coupling on its heavy atoms can change the masses markedly.", "The remaining notes are on the crystal's structure and ground state.", "With spin–orbit coupling a gap in r²SCAN is usually too narrow, so it needn't be nearer the real one than the gap without."], "values": {"electron_mass_mₑ": 0.34, "electron_masses_by_direction_mₑ": {"in the ab plane": 0.33, "along c": 0.39}, "electron_density_of_states_mass_mₑ": 0.34, "effective_density_of_conduction_states_at_300_K_per_cm3": 4.9e+18, "conduction_bottom_at": "Γ", "distance_to_the_next_conduction_band_eV": 0.32, "hole_mass_mₑ": 1.9, "hole_masses_by_direction_mₑ": {"in the ab plane": 6.0, "along c": 0.78}, "hole_density_of_states_mass_mₑ": 2.7, "effective_density_of_valence_states_at_300_K_per_cm3": 1.1e+20, "valence_top_at": "Γ", "distance_to_the_next_valence_band_eV": 0.0}, "structure": {"cell": {"a": 7.803, "c": 6.087}, "sites": [["Bi", "2b", "1/3", "2/3", 0], ["Bi", "6c", 0.1435, 0.3413, 0.4979], ["O", "6c", 0.0807, 0.4922, 0.8005], ["O", "6c", 0.116, 0.867, 0.1173]], "relaxed_in": "r²SCAN", "starting_structure": "a calculated one from the Materials Project"}, "ground_state": {"method": "r²SCAN", "program": "dft", "energy_above_hull_meV_per_atom": 35, "magnetic_order": "none"}, "notes_on_the_results": {"notes": ["The remaining notes are on the crystal's structure and ground state.", "The crystal lies 35 meV per atom above another structure of this formula, a measured one (COD 1526458) in space group P2_1/c.", "Without spin–orbit coupling, a wide gap in r²SCAN of an oxide of Bi is typically within about 10% of the measured edge of absorption."]}, "run_times": {"this_property": ["r²SCAN single point with band energies, 5 runs (20 atoms, 36 k-points): from 10 s (bands at 32 k-points) to 43 s (bands at 320 k-points) on 16 vCPUs (AMD EPYC), summing to 2.2 min.", "r²SCAN single point with band energies (20 atoms, 36 k-points, bands at 29 k-points): 33 s on 4 vCPUs (Intel Xeon).", "BoltzTraP2, band interpolation and Boltzmann transport (20 atoms, 5 bands, 284 irreducible k-points): 7 s on 4 vCPUs (AMD EPYC).", "Together these used 38 vCPU-minutes."]}}